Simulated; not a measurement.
{"property": "capture of carriers at a defect's level", "host": "SiGe, ordered as zinc blende (the real alloy is random)", "formula": "SiGe", "space_group": "F-43m", "defect": "Ta on a site of Si", "symbol": "Ta_Si", "level": "(0/-1)", "series": ["Capture at the levels of Ta_Si in SiGe, ordered as zinc blende (the real alloy is random)", "Capture at the (0/-1) level of Ta_Si in SiGe, ordered as zinc blende (the real alloy is random), alone and with a neighbouring defect", "Capture at the (0/-1) level of defects on a site of Si in SiGe, ordered as zinc blende (the real alloy is random)", "Capture at the (0/-1) level of Ta on a group-IV site, in several hosts"], "method": "Every value is calculated by DFT, and not measured, in our plane-wave PAW DFT code. Each is under its method's name: the screened hybrid HSE06; DD-r²SCAN, which is r²SCAN with a share of 1/ε∞ = 0.081 of unscreened exact exchange; the middle-range hybrid HISS; or plain r²SCAN, whose gap is too narrow. The cell has 216 sites, on r²SCAN's lattice, with a shifted 2×2×2 k-mesh and smooth cutoffs centred on 360 eV (HSE06 and HISS) and 390 eV (DD-r²SCAN and r²SCAN). The defect's runs and the band edges take large frozen cores for Ge. Each charge's start came from a search of many sites, shapes and spins in r²SCAN and HSE06. HSE06 relaxed those starts. To find two states that a downhill path joins, one charge's structure is then given the other charge and relaxed. Each method relaxed both states at those spins, and followed each along the line through the minima, with closed shells kept unpolarised. Lower electronic states were searched for at both minima's structures, and not at the other points. The points take a looser SCF tolerance than the default, which moved a test's energy by under 0.2 meV. Where the carrier leaves its orbital on the defect, the difference of the two curves is extended as a straight line. Levels have Kumagai and Oba's correction (Phys. Rev. B 89, 195205), and count from that method's own band edges. Cross-sections follow Alkauskas, Yan and Van de Walle (Phys. Rev. B 90, 075202), on each method's anharmonic curves. All take HSE06's electron–phonon coupling with the bands within 26 meV of the edge, uncorrected for the cell's charge, and a point charge's Sommerfeld factor at HSE06's harmonic mean mass. That analysis is by our own code. There is no spin–orbit coupling, dispersion term, vibrational entropy or narrowing of the gap by vibrations.", "lab_check": {"result": "This kind missed most of the marks that were set before it was compared with measurements. Only its levels passed. The figures are HSE06's, mostly for Si, Ge and GaN, and no gate oxide or silicon nitride was checked.", "levels": "Passed in HSE06 and DD-r²SCAN, and missed in the other two. 55 of 57 were found, and missed by 0.13 eV on average (10% of the gap), and by up to 0.67. DD-r²SCAN's missed by 0.13, HISS's by 0.18 and r²SCAN's by 0.28. Differences within a host missed by 0.14 eV, which is 90% of their mean size, though those over 0.2 eV had the right sign in 93% of pairs. The only three in oxides (Ga₂O₃ and ZnO) were all about 0.4 eV too shallow (34 to 71% of their depth). HSE06's gaps of GaN and AlN are 8% too narrow, and the other hybrids' 5 to 16% too wide. Oxides' gaps may be further off.", "relaxation_energies": "Missed. 20 were too large by 0.17 eV on average (53% of the measured mean), as an offset and not a factor, and the other hybrids' were larger still. In GaN about 0.07 eV of that comes from how the measured ones are defined. Changes within a host were good to 28%, and those over 0.1 eV had the right sign in 96% of pairs. Ten phonon energies were 37% too low, largely as they leave out the ions beyond the cell.", "light": "Missed. All 16 energies were too low, by 0.45 eV on average (17%; DD-r²SCAN's missed by 12% and HISS's by 11%) and by up to 1.3 in ZnO, though changes over 0.2 eV within a host all had the right sign. Ten widths in GaN were within 11% on average, but their order was unreliable.", "cross_sections": "Missed badly. 30 of 44 got a value. The 16 that release under three times their relaxation energy were off by a median factor of 10, and by up to 10⁵. The other 14 were off by a median factor of about 6,000, and by up to 10¹⁰ or more, nearly all too low, as were all 7 at attractive centres.", "barriers": "Missed. The cross-sections' own had a value for only 11, which missed by 0.02 eV on average, or as much as their size. Of the 16 classical barriers on the curves, 8 were under 0.1 eV, and the rest were 0.12 to 2.3 eV. So a high barrier or a small cross-section here doesn't show that the real capture is slow."}, "known_error": "A random sample, of 69 levels of 25 defects, was repeated in HSE06 in a cell about twice as large, at one k-point. In gaps over 2 eV the levels moved by 0.3% of the gap on average, the relaxation energies by 1.5% of their mean and the barriers by 5% of theirs. In narrower gaps those were 1.3%, 7% and 27%, the last mostly in a few cases. Cross-sections typically moved under twofold, but at worst by over 10⁵ (in Ge). By the later, fuller set of those repeats, about one in nine distances between the minima, and one in seven Huang–Rhys factors, moved by 10% or more. Searching 26 crossings in all coordinates changed their barriers by about 20% of their mean, and lowered 5 by over 0.1 eV. In a small cell, VASP's HSE06 repeated 172 sums of the two relaxation energies to 0.3% of their mean in the wider gaps, and to 0.5% in the narrower. In one more it ended in another electronic state, and was 55% higher. A barrier that rests on an extended curve is rough. Searching 47 defects again, with three times the random moves, found a state that was over 0.1 eV lower at 5 of their 154 stable charges (3%), all in oxides.", "definitions": "Q is the mass-weighted distance along the straight line from the higher charge's minimum (x = 0) to the lower's (x = 1). A charge's relaxation energy is its energy at the other's structure above its own minimum. Its phonon energy is from the cell's curvature along Q about that minimum, and its Huang–Rhys factor counts the phonons in its relaxation. A barrier on the curves is the least classical energy at which the two states meet, with the carrier at its band's edge. Tunnelling or a crossing off the line can make a real activation energy far lower, and a repulsive centre's field adds to it. Marcus's is (released − λ)²/4λ, for the mean relaxation energy λ, where the two are within twofold. A capture is inverted if it releases more than the final charge's relaxation energy. Light's energies are vertical ones, between the level and that band's edge. They're given where they lie in the gap and both charges keep the carrier on the defect, and don't show that it glows. A width is at half height, for a Gaussian. It takes one vibration along the line for all those in the cell, and so is narrower than they would give wherever soft and stiff ones both take part. A cross-section is for direct capture by many phonons alone, into one final structure, and is the coefficient over √(3kT/m), with the density-of-states mass. It leaves out capture through excited or hydrogen-like states, other vibrations, Auger capture and light, so a real one can be far larger. The carrier is taken to be in its band, though many oxides trap holes by themselves. A host's atom between the sites, with an empty site beside it, has sometimes just swung aside by about 1 Å, with its bonds whole. A small v is a vacancy.", "band_gap_eV": {"HSE06": 1.09, "DD-r²SCAN": 1.1, "HISS": 1.35, "r²SCAN": 0.77}, "level_above_valence_band_eV": {"HSE06": 0.64, "DD-r²SCAN": 0.57, "HISS": 0.82, "r²SCAN": 0.41}, "distance_between_the_minima_u½Å": {"HSE06": 0.83, "DD-r²SCAN": 0.81, "HISS": 0.79, "r²SCAN": 0.81}, "longest_move_of_an_atom_Å": {"HSE06": 0.03, "DD-r²SCAN": 0.02, "HISS": 0.02, "r²SCAN": 0.02}, "states": [{"charge": 0, "net_spin_μB": 1, "structure_in_HSE06": "One Ta lies on a 4-fold site of Si, with 4 Ge at 2.54 Å.", "relaxation_energy_eV": {"HSE06": 0.03, "DD-r²SCAN": 0.03, "HISS": 0.03, "r²SCAN": 0.03}, "phonon_energy_meV": {"HSE06": 19, "DD-r²SCAN": 20, "HISS": 21, "r²SCAN": 19}, "Huang_Rhys_factor": {"HSE06": 1.6, "DD-r²SCAN": 1.5, "HISS": 1.6, "r²SCAN": 1.5}}, {"charge": -1, "net_spin_μB": 2, "structure_in_HSE06": "One Ta lies on a 4-fold site of Si, with 4 Ge at 2.52 to 2.53 Å.", "relaxation_energy_eV": {"HSE06": 0.03, "DD-r²SCAN": 0.03, "HISS": 0.03, "r²SCAN": 0.03}, "phonon_energy_meV": {"HSE06": 19, "DD-r²SCAN": 20, "HISS": 21, "r²SCAN": 19}, "Huang_Rhys_factor": {"HSE06": 1.6, "DD-r²SCAN": 1.5, "HISS": 1.6, "r²SCAN": 1.5}}], "electron_capture": {"reaction": "Ta_Si(0) + e⁻ → Ta_Si(-1)", "centre": "neutral", "energy_released_eV": {"HSE06": 0.45, "DD-r²SCAN": 0.53, "HISS": 0.53, "r²SCAN": 0.37}, "barrier_on_the_curves_eV": {"HSE06": 1.51, "DD-r²SCAN": 2.25, "HISS": 1.96, "r²SCAN": 1.1}, "Marcus's_barrier_eV": {"HSE06": 1.47, "DD-r²SCAN": 2.09, "HISS": 1.89, "r²SCAN": 1.03}, "emitted_light_eV": {"HSE06": 0.42, "DD-r²SCAN": 0.5, "HISS": 0.5, "r²SCAN": 0.34}, "its_width_at_0_K_eV": {"HSE06": 0.06, "DD-r²SCAN": 0.06, "HISS": 0.06, "r²SCAN": 0.05}, "absorbed_light_that_frees_the_carrier_eV": {"HSE06": 0.49, "DD-r²SCAN": 0.56, "HISS": 0.56, "r²SCAN": 0.4}, "doubts_on_the_cross_section": "In HSE06 the capture releases over three times its relaxation energy, where one vibration gives far too little, and other routes usually take over.", "direct_multiphonon_cross_section_at_300_K_cm²": {"HSE06": "under 1e-24", "DD-r²SCAN": "under 1e-24", "HISS": "under 1e-24", "r²SCAN": 2.3e-24}, "in_HSE06": {"coupling_eV_per_u½Å": 0.0046, "coupling_taken_at": "Ta_Si(-1)", "Sommerfeld_factor_at_300_K": 1.0}}, "hole_capture": {"reaction": "Ta_Si(-1) + h⁺ → Ta_Si(0)", "centre": "attractive", "energy_released_eV": {"HSE06": 0.64, "DD-r²SCAN": 0.57, "HISS": 0.82, "r²SCAN": 0.41}, "barrier_rests_on_an_extended_curve_in": "HSE06, DD-r²SCAN, HISS and r²SCAN", "barrier_on_the_curves_eV": {"HSE06": "over 2.5", "DD-r²SCAN": 2.48, "HISS": "over 2.5", "r²SCAN": 1.3}, "Marcus's_barrier_eV": {"HSE06": "over 2.5", "DD-r²SCAN": 2.39, "HISS": "over 2.5", "r²SCAN": 1.27}, "emitted_light_eV": {"HSE06": 0.61, "DD-r²SCAN": 0.54, "HISS": 0.79, "r²SCAN": 0.38}, "its_width_at_0_K_eV": {"HSE06": 0.06, "DD-r²SCAN": 0.06, "HISS": 0.06, "r²SCAN": 0.05}, "absorbed_light_that_frees_the_carrier_eV": {"HSE06": 0.67, "DD-r²SCAN": 0.6, "HISS": 0.86, "r²SCAN": 0.43}, "doubts_on_the_cross_section": "In HSE06 the capture releases over three times its relaxation energy, where one vibration gives far too little, and other routes usually take over. The coupling along the line is very weak, as it is where symmetry forbids it, so other vibrations, or a band just past the edge, may carry the capture. An attractive centre often captures much faster through its hydrogen-like states.", "direct_multiphonon_cross_section_at_300_K_cm²": {"HSE06": "under 1e-24", "DD-r²SCAN": "under 1e-24", "HISS": "under 1e-24", "r²SCAN": "under 1e-24"}, "in_HSE06": {"coupling_eV_per_u½Å": 0.0, "coupling_taken_at": "Ta_Si(0)", "Sommerfeld_factor_at_300_K": 5.4}}, "agreement_between_methods": {"the_level_lies": {"in the gap's upper half": "HSE06, DD-r²SCAN, HISS and r²SCAN"}, "the_lower_barrier_on_the_curves_is": {"the electron's": "HSE06, DD-r²SCAN, HISS and r²SCAN"}, "the_electron's_capture_is": {"inverted": "HSE06, DD-r²SCAN, HISS and r²SCAN"}, "the_hole's_capture_is": {"inverted": "HSE06, DD-r²SCAN, HISS and r²SCAN"}, "range_of_λ_among_the_hybrids_as_percent_of_its_mean": 8}, "atoms_in_HSE06": {"orbital_that_takes_the_carrier": "By Löwdin's projections at x = 0.5 and one k-point, which can make like atoms differ, it has 72% on Ta1 (mostly d), and 3% on the half of the atoms that is furthest from the defect.", "bonds_and_near_distances_that_change_most_Å_from_0_to_-1": ["Ge3–Si2 2.398 → 2.385", "Ge2–Si1 2.398 → 2.385", "Ge1–Si3 2.398 → 2.385", "Si4–Ge4 2.398 → 2.385", "Ge4–Ta1 2.536 → 2.525", "Ge3–Ta1 2.536 → 2.525"], "columns": "atom | place at x = 0, in Å from the defect's middle | move to x = 1, in Å | moments at x = 0 and 1, in μB", "nearest_atoms": ["Ta1 | 0.00 0.00 0.00 | 0.00 0.00 0.00 | 0.77 1.37", "Ge1 | 1.46 -1.48 1.46 | 0.00 0.02 0.00 | 0.02 0.06", "Ge2 | 1.46 1.48 -1.46 | 0.00 -0.02 0.00 | 0.02 0.06", "Ge3 | -1.46 1.48 1.46 | 0.00 -0.02 0.00 | 0.02 0.06", "Ge4 | -1.46 -1.48 -1.46 | 0.00 0.02 0.00 | 0.02 0.06", "Si1 | 2.79 -0.01 -2.79 | 0.01 0.02 -0.01 | 0.00 0.02", "Si2 | -2.79 -0.01 2.79 | -0.01 0.02 0.01 | 0.00 0.02", "Si3 | 2.79 0.01 2.79 | 0.01 -0.02 0.01 | 0.00 0.02", "Si4 | -2.79 0.01 -2.79 | -0.01 -0.02 -0.01 | 0.00 0.02"]}, "curves_in_HSE06": {"columns": "x | Q in u½Å | the cell's energy in eV above its own minimum, of Ta_Si(0) | of Ta_Si(-1). Brackets mark a point that the curve leaves out, as one charge's electrons are changing their state there or before it, and a dash one that wasn't obtained.", "points": ["-9.40 | -7.78 | 2.591 | 3.166", "-6.84 | -5.66 | 1.394 | 1.832", "-4.45 | -3.68 | 0.597 | 0.897", "-2.14 | -1.77 | 0.139 | 0.300", "0.00 | 0.00 | 0.000 | 0.031", "0.50 | 0.41 | 0.008 | 0.008", "1.00 | 0.83 | 0.031 | 0.000", "3.13 | 2.59 | 0.301 | 0.141", "5.40 | 4.47 | (0.803) | 0.601", "7.71 | 6.38 | – | 1.400", "10.14 | 8.39 | – | 2.599"]}, "host_crystal": {"primitive_cell_Å": ["2.7734 -2.7734 0.0000", "-2.7734 0.0000 -2.7734", "2.7734 2.7734 0.0000"], "supercell_matrix": [[3, 6, 3], [3, 0, 3], [3, 0, -3]], "nearest_image_Å": 16.6, "means_over_directions_in_HSE06": {"optical_permittivity": 12.37, "static_permittivity": 12.4}, "masses_of_one_band_and_valley_in_HSE06": {"electron": {"density_of_states": 0.33, "harmonic_mean": 0.26}, "hole": {"density_of_states": 0.46, "harmonic_mean": 0.16}}}, "run_times": ["HSE06 relaxation and search for lower electronic states in our DFT code, 3 runs (216 atoms): 41 to 108 s each on one H200.", "HSE06 in our DFT code: both charges' relaxations, the points of both curves, and the searches for lower electronic states (216 atoms): 465 s on one H200.", "HSE06 relaxation of the perfect supercell, and band edges in the primitive cell, in our DFT code (216 atoms): 20 s on one H200.", "HSE06 electron–phonon couplings with the band edges in our DFT code (216 atoms): 467 s on one H200.", "DD-r²SCAN in our DFT code: both charges' relaxations, the points of both curves, and the searches for lower electronic states (216 atoms): 597 s on one H200.", "DD-r²SCAN relaxation of the perfect supercell, and band edges in the primitive cell, in our DFT code (216 atoms): 28 s on one H200.", "HISS in our DFT code: both charges' relaxations, the points of both curves, and the searches for lower electronic states (216 atoms): 560 s on one H200.", "HISS relaxation of the perfect supercell, and band edges in the primitive cell, in our DFT code (216 atoms): 24 s on one H200.", "r²SCAN in our DFT code: both charges' relaxations, the points of both curves, and the searches for lower electronic states (216 atoms): 3,361 s on 32 vCPUs (AMD EPYC).", "r²SCAN relaxation of the perfect supercell, and band edges in the primitive cell, in our DFT code (216 atoms): 45 s on 32 vCPUs (AMD EPYC)."]}